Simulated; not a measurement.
{"series": "A metal's adatom takes a ligand from the terrace and desorbs (the metal and its face: Au on Au(111); the element that it takes: Cl; its other ligands, which are O atoms: 0; the atoms of that element on the cell's terrace: 1)", "what_changes": "the atoms of that element that it already has", "about": "These values are gathered from the members' own records, and the series may have further members that aren't given here. A pair of members is compared in the methods that have both. The methods disagree on it if two put it in opposite orders, each by more than any stated margin, and it's otherwise too close to tell if one is within that margin. Signs are counted likewise. A percentage is null where the mean size is within the margin. Agreement between methods doesn't show that they're right.", "quantities": [{"quantity": "the barrier to the ligand's uptake, from the lowest earlier minimum, in eV", "methods_and_checks": ["Plane-wave PAW DFT on slabs in the DFT code, with no zero-point terms. A learned potential proposed the structures, r²SCAN+rVV10 converged them, and any other method is a single point on those. This sort of step hasn't been checked against measurements. In a related check of 14 measured bonds of H, O, Cl and I atoms to metals, r²SCAN+rVV10 overbound by a mean 12% (28% in the four with a halogen), where RPBE erred by 5%. RPBE has no dispersion term, so can put a state that dispersion binds, as it does a large adsorbed molecule, far too high. The methods' agreement is therefore also counted without it. Each member's path starts from just one arrangement. So a difference of several tenths of an eV, or as much as a barrier itself, may only reflect the side from which the ligand comes, or a missed path."], "members": [{"member": "0", "note": "Its own record lists a doubt. Its saddle is very loose, or another motion's. The barrier's saddle is that of the approach across the terrace, with the new bond's atoms still 5.9 Å apart. The new bond forms over another saddle than the barrier's, which r²SCAN+rVV10 puts at +0.04 eV from the surface before the step.", "r²SCAN+rVV10": 0.09, "rev-vdW-DF2": 0.05, "RPBE": 0.01}, {"member": "1", "note": "Its own record lists a doubt. Its path ends 0.17 eV above the lowest adsorbed product found.", "r²SCAN+rVV10": 0.1, "rev-vdW-DF2": 0.09, "RPBE": 0.07}, {"member": "2", "note": "The path rises with no saddle."}], "agreement": {"margin": 0.03, "all methods but RPBE": {"on_each_member's_sign": {"agree": 2, "disagree": 0}, "on_each_pair's_order": {"agree": 0, "disagree": 0, "too_close_to_tell": 1}}, "all methods": {"on_each_member's_sign": {"agree": 1, "disagree": 0, "too_close_to_tell": 1}, "on_each_pair's_order": {"agree": 0, "disagree": 0, "too_close_to_tell": 1}}, "rev-vdW-DF2 against r²SCAN+rVV10": {"on_each_member's_sign": {"agree": 2, "disagree": 0}, "on_each_pair's_order": {"agree": 0, "disagree": 0, "too_close_to_tell": 1}, "mean_difference": -0.025, "mean_absolute_difference_as_percent_of_the_mean_size": 26.3, "mean_absolute_difference_in_changes_between_members_as_percent_of_their_mean_size": null}, "RPBE against r²SCAN+rVV10": {"on_each_member's_sign": {"agree": 1, "disagree": 0, "too_close_to_tell": 1}, "on_each_pair's_order": {"agree": 0, "disagree": 0, "too_close_to_tell": 1}, "mean_difference": -0.055, "mean_absolute_difference_as_percent_of_the_mean_size": 57.9, "mean_absolute_difference_in_changes_between_members_as_percent_of_their_mean_size": null}}}, {"quantity": "the reaction energy of the ligand's uptake, to the lowest adsorbed product found, in eV", "methods_and_checks": ["Plane-wave PAW DFT on slabs in the DFT code, with no zero-point terms. A learned potential proposed the structures, r²SCAN+rVV10 converged them, and any other method is a single point on those. This sort of step hasn't been checked against measurements. In a related check of 14 measured bonds of H, O, Cl and I atoms to metals, r²SCAN+rVV10 overbound by a mean 12% (28% in the four with a halogen), where RPBE erred by 5%. RPBE has no dispersion term, so can put a state that dispersion binds, as it does a large adsorbed molecule, far too high. The methods' agreement is therefore also counted without it."], "members": [{"member": "0", "note": "Its own record lists a doubt.", "RPBE": -0.3}, {"member": "1", "note": "Its own record lists a doubt.", "r²SCAN+rVV10": -0.42, "rev-vdW-DF2": -0.52, "RPBE": -0.74}, {"member": "2", "note": "Its own record lists a doubt.", "r²SCAN+rVV10": 0.47, "rev-vdW-DF2": 0.47, "RPBE": 0.57}]}, {"quantity": "the desorption energy of the lowest adsorbed product found, in eV", "methods_and_checks": ["Plane-wave PAW DFT on slabs in the DFT code, with no zero-point terms. A learned potential proposed the structures, r²SCAN+rVV10 converged them, and any other method is a single point on those. This sort of step hasn't been checked against measurements. In a related check of 14 measured bonds of H, O, Cl and I atoms to metals, r²SCAN+rVV10 overbound by a mean 12% (28% in the four with a halogen), where RPBE erred by 5%. RPBE has no dispersion term, so can put a state that dispersion binds, as it does a large adsorbed molecule, far too high. The methods' agreement is therefore also counted without it."], "members": [{"member": "0", "note": "Its own record lists a doubt.", "r²SCAN+rVV10": 2.76, "rev-vdW-DF2": 2.25}, {"member": "1", "note": "Its own record lists a doubt.", "r²SCAN+rVV10": 2.99, "rev-vdW-DF2": 2.47, "RPBE": 1.26}, {"member": "2", "note": "Its own record lists a doubt.", "r²SCAN+rVV10": 3.63, "rev-vdW-DF2": 2.94, "RPBE": 1.24}]}, {"quantity": "the reaction energy, to the product in the gas, in eV", "methods_and_checks": ["Plane-wave PAW DFT on slabs in the DFT code, with no zero-point terms. A learned potential proposed the structures, r²SCAN+rVV10 converged them, and any other method is a single point on those. This sort of step hasn't been checked against measurements. In a related check of 14 measured bonds of H, O, Cl and I atoms to metals, r²SCAN+rVV10 overbound by a mean 12% (28% in the four with a halogen), where RPBE erred by 5%. RPBE has no dispersion term, so can put a state that dispersion binds, as it does a large adsorbed molecule, far too high. The methods' agreement is therefore also counted without it."], "members": [{"member": "0", "note": "Its own record lists a doubt.", "r²SCAN+rVV10": 2.55, "rev-vdW-DF2": 2.04, "RPBE": 0.87}, {"member": "1", "note": "Its own record lists a doubt.", "r²SCAN+rVV10": 2.56, "rev-vdW-DF2": 1.95, "RPBE": 0.51}, {"member": "2", "note": "Its own record lists a doubt.", "r²SCAN+rVV10": 4.1, "rev-vdW-DF2": 3.4, "RPBE": 1.81}], "agreement": {"margin": 0.03, "all methods but RPBE": {"on_each_member's_sign": {"agree": 3, "disagree": 0}, "on_each_pair's_order": {"agree": 2, "disagree": 0, "too_close_to_tell": 1}}, "all methods": {"on_each_member's_sign": {"agree": 3, "disagree": 0}, "on_each_pair's_order": {"agree": 2, "disagree": 0, "too_close_to_tell": 1}}, "rev-vdW-DF2 against r²SCAN+rVV10": {"on_each_member's_sign": {"agree": 3, "disagree": 0}, "on_each_pair's_order": {"agree": 2, "disagree": 0, "too_close_to_tell": 1}, "mean_difference": -0.607, "mean_absolute_difference_as_percent_of_the_mean_size": 19.8, "mean_absolute_difference_in_changes_between_members_as_percent_of_their_mean_size": 12.3}, "RPBE against r²SCAN+rVV10": {"on_each_member's_sign": {"agree": 3, "disagree": 0}, "on_each_pair's_order": {"agree": 2, "disagree": 0, "too_close_to_tell": 1}, "mean_difference": -2.01, "mean_absolute_difference_as_percent_of_the_mean_size": 65.4, "mean_absolute_difference_in_changes_between_members_as_percent_of_their_mean_size": 39.4}}}]}